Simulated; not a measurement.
{"reaction": "Ru(tfac)3 → Ru(tfac)2 + tfac", "what": "Loss of tfac from tris(trifluoroacetylacetonato)ruthenium as a radical, in the gas", "ligands": {"tfac": "trifluoroacetylacetonato"}, "about": "Each species is calculated as one uncharged molecule in vacuum, in its lowest form found, whatever its form in a real solid, liquid or vapour. Molecules are chosen to fill series, and some have never been made.", "series": ["Loss of tfac from M(tfac)3 as a radical, in the gas", "Loss of X from RuX3 as a radical, in the gas"], "method": {"program": "The DFT code, in Gaussian basis sets, with all electrons and scalar relativity (X2C).", "structures": "Shapes, conformers and spins were searched with the learned potential OrbMol-v2. The lowest few of each spin were then relaxed in PBE0-D3(BJ), which also gave the harmonic vibrations. That used x2c-TZVPPall on C and H, and the energies' basis on other atoms.", "energies": "Single points on those structures, each with a search for lower electronic states, in x2c-TZVPPall (quadruple zeta from K on) with added diffuse functions, and with no counterpoise correction. Open shells are unrestricted, and so is a singlet where that lowers it. Each species has the spin that is lowest in ωB97M-V, which is the main method. ωB97M(2) is a double hybrid. Its second-order term can fail badly for a partly filled d shell, above all in the first row.", "thermal_terms": "An ideal gas at 1 bar, of rigid rotors with PBE0-D3(BJ)'s unscaled harmonic vibrations. The entropy of modes under about 100 cm⁻¹ is damped by Grimme's formula. Only one conformer counts, so entropies and free energies of floppy molecules are rough. All the methods share these terms, and the spin–orbit shift.", "charges_and_bond_orders": "Intrinsic charges and spin populations come from the DFT code's own form of intrinsic atomic orbitals, and bond orders are Wiberg–Mayer indices in similar orbitals.", "spin_orbit_coupling": "Its shift is that of self-consistent two-component PBE0, in a triple-zeta basis with spin–orbit core potentials on heavy atoms. A light degenerate radical has its first-order lowering instead, and a free F, Cl or Br atom has its hydride's shift plus that lowering (an atom's from the DFT code's built-in PBE atom)."}, "check_against_measurements": "This reaction counts as unchecked, as the check had too few cases like it. On 30 measured transition metals' bond enthalpies (nearly all to F, Cl or methyl, and none of them to Zr or Hf), ωB97M-V is off by a mean of 18 kJ/mol (4.8%), and passes the marks that were set beforehand.", "check_of_the_search": "Of 139 random reactions that were searched again, with 2.5 times the effort and other random starts, 0 of 263 species and 2 of 32 saddles came out over 4 kJ/mol lower. The largest fall in a barrier was 41 kJ/mol (13%). The reaction enthalpies moved by a mean of 0.1 kJ/mol (0.04%). That leaves out 1 whose repeat hadn't ended.", "products_less_reactants": {"enthalpy_at_298_K_kJ_per_mol": {"ωB97M-V": 323.7, "PBE0-D3(BJ)": 315.8, "r²SCAN-D4": 342.1, "ωB97M(2)": 352.8}, "agreement": "The 4 values agree on its sign. They span 37 kJ/mol, or 11% of ωB97M-V's.", "its_parts_kJ_per_mol": {"ωB97M-V electronic energy": 335.7, "spin–orbit shift": -0.2, "PBE0-D3(BJ) zero-point energy": -13.9, "heating to 298 K": 2.1}, "PBE0-D3(BJ)_entropy_at_298_K_J_per_mol_K": 228, "ωB97M-V_Gibbs_energy_at_1_bar_kJ_per_mol": {"298 K": 256, "500 K": 208, "700 K": 160}, "D3(BJ)_dispersion's_part_of_PBE0's_value_kJ_per_mol": 23.4}, "the_broken_bond_in_PBE0-D3(BJ)": {"ligand": "tfac", "binds": "by 2 of its 2 possible donor atoms", "distances_Å": {"Ru–O": [1.991, 2.013]}, "sum_of_those_bonds'_orders": 0.89, "ligand's_intrinsic_charge_e": -0.43, "ligand's_Bader_charge_e": -0.58, "electronic_energy_to_part_the_unrelaxed_fragments_kJ_per_mol": 490, "their_relaxation_afterwards_kJ_per_mol": {"the rest": -110, "the ligand": -52}}, "ceilings_on_the_rate": {"method": "A rough ceiling, as no path was searched: the equilibrium constant, times the rate at which the two products would rejoin if every collision of hard spheres 5 Å across did so, and at most kT/h. A barrier to rejoining, a change of spin or the need to line up makes the real rate lower, perhaps by powers of ten. It's the forward rate alone, in the high-pressure limit, so a small molecule at a reactor's pressure can be far slower, and a surface far faster. The rates aren't checked against measurements, and an error of 10 kJ/mol changes one 8-fold at 300 °C. The methods share their entropies, whose error can be tenfold too, and isn't in the spread.", "200 °C": {"log10_of_the_rate_per_s": {"ωB97M-V": -14.1, "PBE0-D3(BJ)": -13.2, "r²SCAN-D4": -16.1, "ωB97M(2)": -17.3}, "spread_across_methods_in_powers_of_ten": 4.1, "in_ωB97M-V": {"set_by": "the products' parting", "ΔH_kJ_per_mol": 323, "log10_of_the_prefactor_of_exp(−ΔH/RT)_per_s": 21.5}}, "300 °C": {"log10_of_the_rate_per_s": {"ωB97M-V": -7.8, "PBE0-D3(BJ)": -7.1, "r²SCAN-D4": -9.5, "ωB97M(2)": -10.5}, "spread_across_methods_in_powers_of_ten": 3.4, "in_ωB97M-V": {"set_by": "the products' parting", "ΔH_kJ_per_mol": 322, "log10_of_the_prefactor_of_exp(−ΔH/RT)_per_s": 21.5}}, "400 °C": {"log10_of_the_rate_per_s": {"ωB97M-V": -3.4, "PBE0-D3(BJ)": -2.8, "r²SCAN-D4": -4.9, "ωB97M(2)": -5.7}, "spread_across_methods_in_powers_of_ten": 2.9, "in_ωB97M-V": {"set_by": "the products' parting", "ΔH_kJ_per_mol": 320, "log10_of_the_prefactor_of_exp(−ΔH/RT)_per_s": 21.4}}}, "species": [{"species": "Ru(tfac)3", "name": "tris(trifluoroacetylacetonato)ruthenium", "formula": "C15H12F9O6Ru", "spin": "doublet", "⟨S²⟩_in_ωB97M-V": 0.755, "spins_tried": ["doublet", "quartet", "sextet"], "starts_relaxed": {"by the learned potential": 46, "by DFT, until clearly higher": 6}, "in_PBE0-D3(BJ)": {"bonds_to_the_centre": [{"ligand": "tfac", "count": 2, "binds": "by 2 of its 2 possible donor atoms", "distances_Å": {"Ru–O": [1.991, 2.013]}, "sum_of_those_bonds'_orders": 0.89, "ligand's_intrinsic_charge_e": -0.43}, {"ligand": "tfac", "count": 1, "binds": "by 2 of its 2 possible donor atoms", "distances_Å": {"Ru–O": [1.992, 1.994]}, "sum_of_those_bonds'_orders": 0.93, "ligand's_intrinsic_charge_e": -0.43}], "angles_degrees": {"O–Ru–O": [87, 88, 89, 91, 92, 94, 177, 178]}, "centre's_charge_e": {"intrinsic": 1.28, "Bader": 1.72}, "centre's_intrinsic_spin_population": 0.86, "dipole_moment_D": 3.7, "highest_filled_level_eV": -6.48, "orbital_gap_eV": 3.18, "zero_point_energy_kJ_per_mol": 715.9, "entropy_at_298_K_J_per_mol_K": 827, "strongest_harmonic_infrared_bands_[cm⁻¹,km/mol]": [[1194, 644], [1222, 554], [1255, 460], [1335, 984], [1664, 619]], "atoms_Å": "Ru 0.000 0.000 0.000; F 3.012 3.375 -0.597; C 2.163 3.626 0.402; F 1.278 4.526 -0.026; F 2.862 4.183 1.395; C 1.455 2.338 0.829; O 0.810 1.814 -0.130; C 1.564 1.915 2.132; C 0.878 0.799 2.667; C 1.003 0.516 4.130; O 0.153 0.016 2.007; H 2.152 2.513 2.810; H 1.009 1.435 4.715; H 1.953 0.004 4.307; H 0.195 -0.136 4.453; F -1.450 -4.108 -1.297; C -2.233 -3.580 -0.355; F -1.968 -4.203 0.795; F -3.498 -3.851 -0.681; C -1.964 -2.079 -0.223; O -0.746 -1.841 0.050; C -3.004 -1.196 -0.376; C -2.902 0.200 -0.168; C -4.138 1.033 -0.266; O -1.839 0.809 0.105; H -3.980 -1.599 -0.600; H -4.007 1.960 0.287; H -5.016 0.496 0.090; H -4.302 1.284 -1.318; F 1.204 -0.895 -5.035; C 0.274 -0.403 -4.214; F -0.851 -1.094 -4.416; F 0.047 0.862 -4.570; C 0.683 -0.477 -2.740; O -0.215 -0.017 -1.980; C 1.915 -1.010 -2.413; C 2.423 -1.141 -1.108; C 3.767 -1.764 -0.910; O 1.831 -0.788 -0.049; H 2.538 -1.351 -3.224; H 4.330 -1.833 -1.838; H 4.331 -1.191 -0.174; H 3.630 -2.770 -0.506"}}, {"species": "Ru(tfac)2", "name": "bis(trifluoroacetylacetonato)ruthenium", "formula": "C10H8F6O4Ru", "spin": "triplet", "⟨S²⟩_in_ωB97M-V": 2.008, "spins_tried": ["singlet", "triplet", "quintet"], "electronic_energies_of_other_low_spins_over_this_one_kJ_per_mol": {"singlet": {"ωB97M-V": 53.7, "PBE0-D3(BJ)": 61.4, "r²SCAN-D4": 64.0, "ωB97M(2)": 45.0}}, "starts_relaxed": {"by the learned potential": 102, "by DFT, until clearly higher": 10}, "in_PBE0-D3(BJ)": {"bonds_to_the_centre": [{"ligand": "tfac", "count": 2, "binds": "by 2 of its 2 possible donor atoms", "distances_Å": {"Ru–O": [1.997, 1.998]}, "sum_of_those_bonds'_orders": 0.9, "ligand's_intrinsic_charge_e": -0.51}], "angles_degrees": {"O–Ru–O": [88, 92, 180]}, "centre's_charge_e": {"intrinsic": 1.02, "Bader": 1.3}, "centre's_intrinsic_spin_population": 1.96, "dipole_moment_D": 0.0, "highest_filled_level_eV": -6.06, "orbital_gap_eV": 3.31, "zero_point_energy_kJ_per_mol": 475.2, "entropy_at_298_K_J_per_mol_K": 638, "strongest_harmonic_infrared_bands_[cm⁻¹,km/mol]": [[1196, 496], [1220, 354], [1253, 346], [1343, 630], [1633, 685]], "atoms_Å": "Ru 0.000 0.000 0.000; F -1.667 1.791 -3.957; C -2.328 0.728 -3.497; F -1.950 -0.332 -4.213; F -3.629 0.928 -3.726; C -2.016 0.508 -2.014; O -0.781 0.319 -1.811; C -3.051 0.536 -1.099; C -2.894 0.349 0.285; C -4.092 0.401 1.178; O -1.792 0.133 0.871; H -4.047 0.713 -1.472; H -4.180 -0.547 1.713; H -3.945 1.179 1.929; H -5.010 0.594 0.628; F 1.667 -1.785 3.960; C 2.327 -0.722 3.498; F 1.946 0.339 4.213; F 3.627 -0.920 3.729; C 2.016 -0.504 2.015; O 0.780 -0.318 1.812; C 3.051 -0.532 1.101; C 2.894 -0.347 -0.284; C 4.093 -0.399 -1.175; O 1.793 -0.133 -0.870; H 4.047 -0.707 1.475; H 4.174 0.542 -1.722; H 3.953 -1.188 -1.917; H 5.012 -0.579 -0.623"}}, {"species": "tfac", "name": "the neutral radical of the trifluoroacetylacetonato ligand", "formula": "C5H4F3O2", "smiles": "CC(=O)C=C([O])C(F)(F)F", "spin": "doublet", "⟨S²⟩_in_ωB97M-V": 0.773}], "run_times": ["search over shapes, conformers and spins, with the learned potential OrbMol-v2, 3 runs (14 to 43 atoms): 53 to 696 s each on 4 vCPUs (AMD EPYC).", "PBE0-D3(BJ) relaxations and vibrations, in the DFT code (43 atoms): 3,823 s on 32 vCPUs (AMD EPYC).", "single points in four functionals, with PBE0's charges and bond orders, in the DFT code (43 atoms): 889 s on 32 vCPUs (AMD EPYC).", "PBE0-D3(BJ) relaxations and vibrations, in the DFT code (29 atoms): 9,477 s on 16 vCPUs (AMD EPYC).", "single points in four functionals, with PBE0's charges and bond orders, in the DFT code, 2 runs (29 atoms): 718 to 1,562 s each on 16 vCPUs (AMD EPYC).", "PBE0-D3(BJ) relaxations and vibrations, in the DFT code (14 atoms): 89 s on 8 vCPUs (AMD EPYC).", "single points in four functionals, with PBE0's charges and bond orders, in the DFT code (14 atoms): 87 s on 8 vCPUs (AMD EPYC).", "PBE0 single points without and with spin–orbit coupling, in the DFT code, 2 runs (29 to 43 atoms): 377 to 776 s each on 16 vCPUs (AMD EPYC).", "PBE0 single points without and with spin–orbit coupling, in the DFT code (14 atoms): 181 s on 4 vCPUs (AMD EPYC).", "PBE0-D3(BJ) single points of the two unrelaxed fragments, in the DFT code (29 atoms): 94 s on 16 vCPUs (AMD EPYC)."]}